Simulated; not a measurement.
{"formula": "Ti2MnNiRh2Al2", "space_group": "P-4m2", "property": "electric field gradients and quadrupole couplings", "method": {"name": "r²SCAN", "program": "our DFT code", "known_error": "In our tests on 74 crystals, none a known magnet or with a U, 83 quadrupole couplings lay typically 10% from the measured ones, but small ones can be far off, and in four salts with nearly degenerate d orbitals Fe's Mössbauer splittings were mostly 1.6 to 3 times too large."}, "notes": ["The gradients are for atoms at rest. Vzz is the tensor's principal value of largest size. A coupling is the size of eQVzz/h, for the isotope's tabulated quadrupole moment Q (Stone, IAEA, INDC(NDS)-0833, 2021). A site's number counts its element's sites in the structure's order.", "The gradient at Ni is less sure than the known error says. In our repeats of gradients over 0.3 × 10²¹ V/m² that passed our other checks, our DFT code's and VASP's sizes differed by over a quarter at 17 of 48 sites of Ni and 12 of 44 of Ir, against 4% of all others.", "The gradients are those of the magnetic state, whose order, uneven filling of the orbitals or slight distortion can give a site a gradient or an asymmetry that the structure's symmetry forbids. Where it makes a site's atoms differ, the largest is given. An NQR line leaves out the hyperfine field of that order, which would split it."], "caution": "Some of these results are doubtful; see the notes after them.", "structure": {"cell": {"a": 4.195, "c": 6.02}, "sites": [["Ti", "2g", 0, 0.5, 0.2412], ["Mn", "1a", 0, 0, 0], ["Ni", "1c", 0.5, 0.5, 0.5], ["Rh", "1b", 0.5, 0.5, 0], ["Rh", "1d", 0, 0, 0.5], ["Al", "2g", 0, 0.5, 0.7517]], "relaxed_in": "r²SCAN", "starting_structure": "a calculated one from the Open Quantum Materials Database"}, "values": {"sites": {"Ti": {"Vzz_1e21_V_per_m2": -1.1, "asymmetry": 0.99, "isotope": "49Ti", "quadrupole_coupling_size_MHz": 6.55, "highest_NQR_line_MHz": 1.26}, "Mn": {"Vzz_1e21_V_per_m2": -1.08, "asymmetry": 0.0, "isotope": "55Mn", "quadrupole_coupling_size_MHz": 8.66, "highest_NQR_line_MHz": 2.6}, "Ni": {"Vzz_1e21_V_per_m2": -0.53, "asymmetry": 0.0, "isotope": "61Ni", "quadrupole_coupling_size_MHz": 2.07, "highest_NQR_line_MHz": 1.04}, "Rh1": {"Vzz_1e21_V_per_m2": 6.79, "asymmetry": 0.0}, "Rh2": {"Vzz_1e21_V_per_m2": -6.35, "asymmetry": 0.0}, "Al": {"Vzz_1e21_V_per_m2": -0.63, "asymmetry": 0.59, "Vzz_axis": "at right angles to c", "isotope": "27Al", "quadrupole_coupling_size_MHz": 2.24, "highest_NQR_line_MHz": 0.635}}}, "ground_state": {"method": "r²SCAN", "program": "our DFT code", "energy_above_hull_meV_per_atom": 0, "magnetic_order": "ferrimagnetic", "kind_of_order_is_decided_in_this_method": false}, "notes_on_the_results": {"notes": ["By Löwdin's projections, Al's p orbital along the axis of Vzz holds 0.89 electrons, and the two across it 0.88 each on average. These counts move charge from anions to cations, so they compare only between sites with like neighbours, and to about 0.03 electron. In our tests an imbalance of under 0.2 electron followed the gradient poorly.", "At Ti, Mn, Ni, Rh1 and Rh2, a coarser mesh of k-points may change the gradient by up to a quarter, or by 0.04 × 10²¹ V/m² where it is small.", "Where the asymmetry is near 1, Vzz's sign and axis say little.", "The remaining notes are on the crystal's structure and ground state.", "DFT often gives a metal weak moments that the real one lacks, so this one's may not be real."]}, "run_times": {"this_property": ["Our DFT code, r²SCAN single point with electric field gradients, 2 runs (8 atoms, spin-polarised): 78 s (1,694 k-points) and 3.1 min (3,600 k-points) on 16 vCPUs (AMD EPYC).", "Our DFT code, r²SCAN single point (8 atoms, 810 k-points, spin-polarised): 2.8 min on 4 vCPUs (AMD EPYC).", "Together these used 81 vCPU-minutes."]}}